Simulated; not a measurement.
{"material": "amorphous Si₅₅La₃₆Mg₉ oxide", "nominal_atomic_percent": {"La": 13.19, "Mg": 3.3, "O": 63.37, "Si": 20.15}, "how_its_cells_were_made": "The learned potential PET-MAD-S 1.6 cooled 6 melts of about 99 atoms (starting temperature 3800 to 4300 K) at 84 to 94 K/ps, with its pressure corrected to DFT's, to 45% of their starting temperature, and then to 300 K in a few ps. VASP, in r²SCAN+rVV10 without spin, then relaxed each glass's atoms and volume at 0 K. Springs kept the hot anions from pairing. So fast a quench leaves more disorder than a real glass has, and the composition may really crystallise or unmix.", "cell": "Number 1 of 6. One cell's values scatter about the glass's.", "atoms_in_the_cell": {"La": 14, "Mg": 3, "O": 64, "Si": 20}, "structure": {"method": "A learned potential's quench, last relaxed in r²SCAN+rVV10 by our DFT code.", "cubic_cell_side_angstrom": 11.113, "positions_angstrom": {"La": [[0.0, 2.27, 8.21], [4.88, 9.94, 10.97], [3.43, 4.87, 9.12], [0.0, 5.39, 0.05], [8.35, 9.39, 1.49], [2.61, 10.24, 7.38], [10.11, 8.12, 8.18], [8.28, 2.39, 5.51], [4.05, 4.88, 5.28], [5.49, 7.76, 7.73], [8.42, 6.5, 5.05], [0.71, 10.52, 0.11], [3.32, 6.4, 1.54], [6.81, 2.15, 0.38]], "Mg": [[7.62, 10.24, 5.24], [0.82, 5.54, 3.82], [5.12, 1.49, 6.2]], "O": [[2.62, 0.03, 9.77], [8.37, 10.37, 8.46], [6.34, 3.1, 6.81], [9.64, 7.21, 1.27], [0.29, 9.87, 7.11], [1.01, 8.81, 9.48], [0.37, 3.03, 10.75], [2.72, 2.58, 9.85], [9.72, 0.8, 6.49], [1.62, 10.91, 2.51], [5.86, 10.19, 4.11], [6.75, 0.25, 6.59], [6.46, 8.22, 5.61], [5.97, 1.66, 4.31], [6.37, 5.37, 4.23], [4.78, 1.11, 10.72], [3.6, 8.26, 6.13], [2.6, 6.54, 4.17], [8.91, 4.27, 4.08], [5.82, 10.11, 8.78], [7.09, 1.56, 8.82], [4.51, 8.05, 3.61], [7.34, 5.84, 10.48], [6.38, 0.22, 1.85], [1.44, 1.36, 6.66], [4.07, 0.61, 2.68], [10.51, 6.35, 6.68], [1.02, 4.55, 8.12], [10.94, 4.37, 2.34], [10.4, 6.88, 3.87], [3.58, 8.51, 9.03], [2.42, 4.41, 0.52], [2.77, 8.77, 0.39], [4.2, 1.15, 8.04], [4.28, 4.73, 2.88], [6.0, 6.23, 1.7], [2.18, 1.81, 1.25], [2.02, 9.05, 4.23], [4.78, 6.49, 10.56], [8.91, 2.46, 1.98], [3.5, 0.32, 5.54], [9.7, 5.98, 9.42], [10.29, 0.63, 9.75], [9.2, 9.29, 5.92], [7.7, 6.64, 7.89], [7.85, 0.02, 10.91], [11.11, 9.01, 2.46], [10.06, 3.73, 6.74], [2.04, 6.55, 10.26], [11.1, 10.64, 4.59], [8.45, 0.31, 3.8], [6.58, 8.28, 0.2], [4.5, 5.77, 7.37], [3.57, 2.84, 5.98], [2.12, 1.97, 3.98], [10.36, 2.1, 3.78], [9.69, 9.37, 10.49], [7.95, 4.02, 8.75], [1.16, 4.68, 5.49], [10.07, 0.11, 1.69], [6.55, 3.69, 1.95], [1.02, 6.64, 1.95], [7.32, 8.18, 3.28], [5.47, 3.54, 9.45]], "Si": [[6.59, 3.12, 8.4], [0.87, 9.88, 3.51], [6.92, 0.02, 8.17], [3.15, 7.98, 4.62], [9.47, 1.07, 2.81], [10.34, 10.48, 6.05], [5.62, 0.5, 3.26], [2.57, 1.65, 5.55], [5.9, 4.91, 2.73], [1.89, 2.96, 0.14], [9.8, 3.49, 2.99], [2.56, 1.13, 2.68], [9.04, 10.74, 9.91], [6.22, 6.69, 0.15], [2.36, 8.12, 10.03], [0.16, 4.89, 6.74], [10.76, 7.4, 2.39], [3.68, 1.27, 9.53], [8.16, 5.62, 9.08], [5.99, 8.56, 4.1]]}}, "density": {"method": "The volume that VASP's r²SCAN+rVV10 gave after the learned potential's quench.", "known_error": "It was 4% from the measured density (root mean square) in 45 oxide glasses and dense films.", "g_per_cm3": 4.36}, "thermal_conductivity": {"method": "Calculated by the harmonic theory of Allen and Feldman, in r²SCAN+rVV10 without spin, by our plane-wave PAW DFT code. That relaxed the cell's atoms again at its volume, to 0.003 eV/Å, and found its force constants by perturbation theory, at 500 eV and Γ. They were interpolated to 4×4×4 wavevectors, with the long-ranged forces of the Born charges. A mode's diffusivity sums its couplings to the others by the heat flux, and we gave that sum's delta function a Gaussian's standard deviation of 1.2 meV, which is four spacings of the lower half of the modes. The modes have Bose–Einstein statistics, and the structure is frozen at every temperature. Anharmonicity, the long free paths of sound waves, any electrons' heat and a film's interfaces are left out.", "known_error": "It usually reads low, and it failed its check on films. For about 55 bulk oxide glasses at room temperature, it gave a median 0.8 of the measured value, and 0.65 to 1.1 for eight in ten. About a quarter of those were measured as diffusivities, which we multiplied by our own heat capacities. For 19 oxide and nitride films the median was 0.8 too, but that range was 0.5 to 1.6, and it predicted the changes between one laboratory's films no better than assuming none. In–Zn and In–Ga–Zn oxides read 0.45 to 0.75, and no oxide of Hf or Zr could be checked. Other temperatures are nearly unchecked, and the cold values can be much lower still, as Si₃N₄'s was at 100 K.", "at_300_k_w_per_m_k": 0.677, "along_x_y_and_z_at_300_k_w_per_m_k": [0.681, 0.694, 0.656], "by_temperature_w_per_m_k": {"100 K": 0.381, "150 K": 0.502, "200 K": 0.581, "250 K": 0.636, "300 K": 0.677, "400 K": 0.731, "500 K": 0.764, "600 K": 0.786}}, "dielectric_response": {"method": "Perturbation theory in r²SCAN+rVV10 by our DFT code, on a shifted 2×2×2 mesh, with the ions' part from the harmonic modes at Γ. One soft mode can dominate that part in a cell.", "known_error": "These weren't themselves checked against measurements. In 356 oxide cells both constants were a median 2% above those of a method in VASP, whose static constant erred by about 25% against measured oxides. That one was 1.6 to 1.8 times too high for five of nine films with much La or Zr, and only 0.4 to 0.6 of the four highest measured constants, those of Nb₂O₅, SrTa₂O₆, LaLuO₃ and a bismuth borate.", "electronic_dielectric_constant": 3.16, "static_dielectric_constant": 13.2, "mean_born_charges_e": {"La": 4.04, "Mg": 2.09, "O": -1.99, "Si": 3.22}}, "run_times": ["r²SCAN+rVV10 relaxation, perturbation theory with a field and Allen–Feldman sums in our DFT code (101 atoms): 538 s on 16 vCPUs (AMD EPYC)."]}